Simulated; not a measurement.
{"formula": "Cs2ThBrCl5", "space_group": "I4mm", "property": "electric field gradients and quadrupole couplings", "method": {"name": "r²SCAN+rVV10", "program": "dft", "known_error": "In our tests on 74 crystals, 83 quadrupole couplings of various elements lay typically 10% from the measured ones, and within 25% four times in five, though small ones can be far off."}, "notes": ["The gradients are for atoms at rest. Vzz is the tensor's principal value of largest size. A coupling is the size of eQVzz/h, for the isotope's tabulated quadrupole moment Q (Stone, IAEA, INDC(NDS)-0833, 2021). A site's number counts its element's sites in the structure's order.", "Spin–orbit coupling is left out, which can move the gradients at and beside Th. In our tests it moved some heavy elements' by next to nothing, and Bi's in Bi₂Se₃ by over half.", "We haven't compared a gradient at Th with measurement, so the known error doesn't cover it.", "The remaining notes are on the crystal's structure and ground state.", "The gap of a halide in r²SCAN+rVV10 is typically 25 to 35% too narrow, by our tests.", "With spin–orbit coupling a gap in r²SCAN+rVV10 is usually too narrow, so it needn't be nearer the real one than the gap without."], "caution": "The crystal's structure or ground state is in some doubt; see the notes after the results.", "values": {"sites": {"Cs": {"Vzz_1e21_V_per_m2": -1.17, "asymmetry": 0.09, "isotope": "133Cs", "quadrupole_coupling_size_MHz": 0.097, "highest_NQR_line_MHz": 0.021}, "Th": {"Vzz_1e21_V_per_m2": 5.82, "asymmetry": 0.0, "isotope": "229Th", "quadrupole_coupling_size_MHz": 438, "highest_NQR_line_MHz": 131}, "Br": {"Vzz_1e21_V_per_m2": 2.08, "asymmetry": 0.0, "isotope": "79Br", "quadrupole_coupling_size_MHz": 15.5, "highest_NQR_line_MHz": 7.76}, "Cl1": {"Vzz_1e21_V_per_m2": 0.4, "asymmetry": 0.0, "Vzz_axis": "along c (towards a neighbouring Th)", "isotope": "35Cl", "quadrupole_coupling_size_MHz": 0.788, "highest_NQR_line_MHz": 0.394}, "Cl2": {"Vzz_1e21_V_per_m2": 0.36, "asymmetry": 0.08, "Vzz_axis": "at 16° to its shortest bond (to Th)", "isotope": "35Cl", "quadrupole_coupling_size_MHz": 0.702, "highest_NQR_line_MHz": 0.351}}}, "structure": {"cell": {"a": 7.571, "c": 10.73}, "sites": [["Cs", "4b", 0, 0.5, 0], ["Th", "2a", 0, 0, 0.2489], ["Br", "2a", 0, 0, 0.5137], ["Cl", "2a", 0, 0, -0.0006], ["Cl", "8c", 0.2499, 0.2499, 0.2521]], "relaxed_in": "r²SCAN+rVV10", "starting_structure": "a calculated one from the Alexandria database"}, "ground_state": {"method": "r²SCAN+rVV10", "program": "dft", "energy_above_hull_meV_per_atom": 29, "magnetic_order": "none"}, "notes_on_the_results": {"notes": ["By Löwdin's projections, Cl1's p orbital along the axis of Vzz holds 1.76 electrons, and the two across it 1.81 each on average; Cl2's p orbital along the axis of Vzz holds 1.76 electrons, and the two across it 1.81 each on average. These counts move charge from anions to cations, so they compare only between sites with like neighbours, and to about 0.03 electron. In our tests an imbalance of under 0.2 electron followed the gradient poorly.", "The remaining notes are on the crystal's structure and ground state.", "Another structure of this formula, one from our own calculations in space group Ama2, lies 26 meV per atom below the crystal."]}, "run_times": {"this_property": ["r²SCAN+rVV10 single point with electric field gradients (9 atoms, 5×5×5 k-mesh): 13 s on 4 vCPUs (AMD EPYC).", "r²SCAN+rVV10 single point (9 atoms, 5×5×5 k-mesh): 16 s on 4 vCPUs (AMD EPYC).", "Together these used 1.9 vCPU-minutes."]}}